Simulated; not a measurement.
{"formula": "TiFe4Ni15", "space_group": "P4/mmm", "property": "relaxed structure and formation energy", "method": {"name": "r²SCAN", "program": "dft", "known_error": "On magnetic metals in our tests, it missed measured formation enthalpies by 0.08 eV per atom and volumes by 2% on average. Its competing phases and elements may have used any of our builds. Put on one zero, their energies agreed within 0.13 meV per atom in nine of ten, but about one magnetic run in fifty ended in another state."}, "notes": ["A learned potential took the relaxation's first steps, and DFT finished it. No distortion of lower symmetry was looked for, except any that an order of spins or orbitals brings, so the crystal may be unstable against one.", "The hull is built from a list of measured and predicted phases of these elements, in the same method. Most of those were relaxed by a learned potential and then loosely by DFT, which in a few left the potential's cell as it was.", "In our tests the cohesive energies of 22 transition metals missed by 0.4 eV per atom on average, and a compound carries its elements' errors in proportion.", "The states at the Fermi level are averaged over about 0.1 eV.", "A label such as Fe1 counts that element's sites, in the structure's order.", "The formation energy is relative to ω-Ti (lower in r²SCAN than its usual form), ferromagnetic bcc Fe and ferromagnetic fcc Ni.", "Our list of phases has no other structure of this formula, so none was compared.", "r²SCAN puts the magnetic metals Cr, Fe and Co too low in energy beside many of their compounds, so one that has been made can seem unstable, most of all where that element is among its competing phases. In our tests, the formation energies of CoSb, Co₂P, Zr₂Co, HfCo₂, FeGe, FeSi and Cr₃Si lay about 0.1 to 0.2 eV per atom above measured ones, but those of Pt's alloys with Cr or Fe (CrPt₃, FePt, FePt₃ and Fe₃Pt) lay about as far below.", "r²SCAN can give a metal moments that are too large, or that the real one lacks, and can choose the wrong order."], "caution": "Some of these results are doubtful; see the notes after them.", "structure": {"cell": {"a": 3.527, "c": 17.643}, "sites": [["Ti", "1a", 0, 0, 0], ["Fe", "2g", 0, 0, 0.2029], ["Fe", "2g", 0, 0, 0.4008], ["Ni", "1c", 0.5, 0.5, 0], ["Ni", "2e", 0, 0.5, 0.5], ["Ni", "2h", 0.5, 0.5, 0.2018], ["Ni", "2h", 0.5, 0.5, 0.4007], ["Ni", "4i", 0, 0.5, 0.1032], ["Ni", "4i", 0, 0.5, 0.3015]], "relaxed_in": "r²SCAN", "before_relaxation": {"source": "a calculated one from the Alexandria database", "space_group": "P4/mmm", "cell": {"a": 3.562, "c": 17.725}, "sites": [["Ti", "1a", 0, 0, 0], ["Fe", "2g", 0, 0, 0.2028], ["Fe", "2g", 0, 0, 0.4007], ["Ni", "1c", 0.5, 0.5, 0], ["Ni", "2e", 0, 0.5, 0.5], ["Ni", "2h", 0.5, 0.5, 0.2021], ["Ni", "2h", 0.5, 0.5, 0.4008], ["Ni", "4i", 0, 0.5, 0.1032], ["Ni", "4i", 0, 0.5, 0.3016]]}}, "values": {"formation_energy_eV_per_atom": -0.183, "energy_above_hull_meV_per_atom": 14, "cohesive_energy_eV_per_atom": 4.84, "band_gap_eV": 0.0, "states_at_fermi_level_per_eV_per_atom": 0.59, "unenhanced_sommerfeld_coefficient_mJ_per_K2_per_mol_of_atoms": 1.4, "density_g_per_cm3": 8.72, "volume_Å3_per_atom": 10.97, "magnetic_order": "ferromagnetic", "kind_of_order_is_decided_in_this_method": false, "net_moment_μB_per_formula_unit": 21.59, "dimensions_of_bonding": 3, "is_polar": false, "nearest_neighbours_Å": {"Fe–Ni": 2.48, "Ni–Ni": 2.48, "Ti–Ni": 2.49}, "neighbours": {"Ti": "12 Ni (4 at 2.49 and 8 at 2.53 Å) [cuboctahedron]", "Fe1 and Fe2": "12 Ni at 2.48 to 2.49 Å [cuboctahedron]", "Ni1": "4 Ti at 2.49 Å and 8 Ni at 2.53 Å [cuboctahedron]", "Ni2, Ni3, Ni4 and Ni6": "4 Fe at 2.48 to 2.49 Å and 8 Ni at 2.48 to 2.49 Å [cuboctahedron]", "Ni5": "8 Ni (2 at 2.48, 4 at 2.49 and 2 at 2.53 Å), 2 Fe at 2.49 Å and 2 Ti at 2.53 Å [cuboctahedron]"}, "shortest_distances_of_other_pairs_Å": {"Fe–Fe": 3.49, "Ti–Ti": 3.53, "Ti–Fe": 3.58}, "lowest_mixture_of_other_formulas": [{"formula": "FeNi3", "space_group": "Pm-3m", "share_of_atoms": 0.8, "formation_energy_eV_per_atom": -0.13, "structure_is_from": "the Materials Project"}, {"formula": "TiNi3", "space_group": "P6_3/mmc", "share_of_atoms": 0.2, "formation_energy_eV_per_atom": -0.465, "structure_is_from": "the Materials Project"}], "energy_above_that_mixture_meV_per_atom": 14}, "notes_on_the_results": {"notes": ["The relaxed crystal is itself among the listed phases, one from Alexandria.", "The magnetic order is undecided, since the lowest states are too close to rank with confidence."]}, "run_times": {"relaxation_and_ground_state": ["The learned potential PET-OMat, first guess at the structure, which DFT may not use (20 atoms): 12 s on 4 vCPUs (AMD EPYC).", "r²SCAN single point, 11 runs (20 atoms): from 21 s (144 k-points, light settings) to 7.9 min (144 k-points, spin-polarised, light settings) on 4 vCPUs, summing to 19 min.", "r²SCAN single point, 24 runs (spin-polarised): from 19 s (40 atoms, 72 k-points, light settings) to 4.8 min (80 atoms, 64 k-points, light settings) on 16 vCPUs, summing to 27 min.", "r²SCAN relaxation (20 atoms, 256 k-points, spin-polarised, 5 steps): 1.8 min on 4 vCPUs (Intel Xeon 6975P-C).", "r²SCAN single point with band energies (20 atoms, 968 k-points, bands at 130 k-points, spin-polarised): 2.8 min on 4 vCPUs (AMD EPYC 9R45).", "Together these used 8.7 vCPU-hours."]}}